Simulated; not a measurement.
{"formula": "ScTi3", "space_group": "P6_3/mmc", "property": "Bader charges", "method": {"name": "r²SCAN, with Bader's analysis of the density", "program": "our DFT code", "known_error": "In our tests on over 100 crystals, our DFT code's and VASP's mean charges of an element differed by 0.01 e in the median, and by about 0.3 e at most, in perchlorates, where our DFT code's match a calculation with all the electrons."}, "notes": ["A Bader charge is not an oxidation state: in a salt it's usually smaller, and in an alloy it also counts how the atoms share the space.", "Our own script averages the atoms' charges, and gives any maximum of the density on a bond between two like atoms of a non-metal or metalloid to those atoms.", "Electrons between the atoms, as in an electride, count as an atom's unless the density has a maximum there."], "caution": "The crystal's structure or ground state is in some doubt; see the notes after the results.", "values": {"mean_charges_e": {"Sc": 1.16, "Ti": -0.38}, "mean_basin_volumes_Å3": {"Sc": 12.9, "Ti": 20.8}}, "structure": {"cell": {"a": 6.077, "c": 4.713}, "sites": [["Sc", "2c", "1/3", "2/3", 0.25], ["Ti", "6h", 0.8391, 0.6782, 0.25]], "relaxed_in": "r²SCAN", "starting_structure": "a calculated one from the Open Quantum Materials Database"}, "ground_state": {"method": "r²SCAN", "program": "our DFT code", "energy_above_hull_meV_per_atom": 75, "magnetic_order": "ferrimagnetic", "kind_of_order_is_decided_in_this_method": false}, "notes_on_the_results": {"notes": ["The remaining notes are on the crystal's structure and ground state.", "The magnetic order is undecided, since the lowest states are too close to rank with confidence. DFT often gives a metal weak moments that the real one lacks, so this one's may not be real."]}, "run_times": {"this_property": ["Our DFT code, r²SCAN single point with Bader charges (8 atoms, 704 k-points, spin-polarised): 44 s on 16 vCPUs (AMD EPYC)."]}}